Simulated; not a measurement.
{"formula": "Ba2Sr(AsO4)2", "space_group": "R-3m", "property": "Seebeck coefficient against doping and temperature", "of": {"carriers": "electrons"}, "method": {"name": "Boltzmann equation at a constant relaxation time, on r²SCAN's bands with spin–orbit coupling", "program": "The DFT code and BoltzTraP2 26.3.1", "known_error": "In our only tests with gaps over 1 eV in r²SCAN, on three oxides and TiCoSb, whose gaps reach 2.2 eV, it fell short of all 14 measured coefficients, typically by a third."}, "notes": ["BoltzTraP2 interpolated the bands from 74 k-points that symmetry leaves distinct, and misses further points near the edges by about 1 meV.", "Each mass is that of one parabolic band with as many electrons and the same conductivity or Seebeck coefficient.", "The values without an axis are for grains of all orientations side by side.", "While one sign of carrier conducts, the coefficient depends on how the relaxation time changes with energy, and not on its length. The second set of values has scattering in proportion to the density of states, which in doped crystals missed measurements by more, nearly always falling short, and sometimes had the wrong sign.", "The highest power factor is sought among the dopings of 10¹⁷ to 10²¹ per cm³ that give the coefficient the carriers' own sign, and leave the Fermi level within 0.5 eV of the gap.", "Doping only moves the Fermi level in the static crystal's bands, which is crude at 10²¹ per cm³. Phonon drag and polarons are left out, and whether the crystal can be so doped or so heated isn't calculated.", "The remaining notes are on the crystal's structure and ground state.", "The gap in r²SCAN is typically 20 to 30% too narrow, by our tests."], "caution": "Some of these results are doubtful; see the notes after them.", "values": {"net_doping_per_cm3": [1e+18, 1e+19, 1e+20, 1e+21], "seebeck_coefficient_microvolt_per_K": {"300 K": [-385, -197, -61, null], "600 K": [-476, -281, -112, null], "900 K": [-530, -334, -152, null]}, "seebeck_coefficient_with_scattering_by_density_of_states_microvolt_per_K": {"300 K": [-335, -154, -36, null], "600 K": [-425, -232, -74, null], "900 K": [-477, -281, -106, null]}, "seebeck_coefficient_by_axis_microvolt_per_K": {"a": {"300 K": [-385, -196, -61, null], "600 K": [-476, -281, -112, null], "900 K": [-530, -334, -153, null]}, "c": {"300 K": [-386, -197, -61, null], "600 K": [-476, -282, -113, null], "900 K": [-530, -333, -152, null]}}, "conductivity_over_relaxation_time_1e18_per_ohm_m_s": {"300 K": [0.064, 0.63, 5.9, null], "600 K": [0.061, 0.61, 5.7, null], "900 K": [0.058, 0.58, 5.5, null]}, "conductivity_over_relaxation_time_by_axis_1e18_per_ohm_m_s": {"a": {"300 K": [0.062, 0.61, 5.7, null], "600 K": [0.059, 0.59, 5.6, null], "900 K": [0.057, 0.56, 5.4, null]}, "c": {"300 K": [0.067, 0.66, 6.2, null], "600 K": [0.064, 0.64, 6.0, null], "900 K": [0.061, 0.61, 5.8, null]}}, "fermi_level_above_the_conduction_band_bottom_eV": {"300 K": [-0.05, 0.02, 0.17, null], "600 K": [-0.16, -0.03, 0.16, null], "900 K": [-0.29, -0.1, 0.13, null]}, "conductivity_mass_in_electron_masses": {"300 K": [0.44, 0.45, 0.48, null], "600 K": [0.46, 0.46, 0.49, null], "900 K": [0.48, 0.49, 0.51, null]}, "seebeck_mass_in_electron_masses": {"300 K": [0.43, 0.43, 0.44, null], "600 K": [0.44, 0.44, 0.45, null], "900 K": [0.44, 0.44, 0.45, null]}, "highest_power_factor_over_relaxation_time_1e10_W_per_m_K2_s": {"300 K": 2.7, "600 K": 7.4, "900 K": 13}, "doping_at_that_power_factor_per_cm3": {"300 K": 3e+19, "600 K": 7e+19, "900 K": 1e+20}, "seebeck_coefficient_at_that_power_factor_microvolt_per_K": {"300 K": -131, "600 K": -136, "900 K": -142}, "gap_of_these_bands_eV": 5.14}, "structure": {"cell": {"a": 5.726, "c": 21.01}, "sites": [["Ba", "6c", 0, 0, 0.2045], ["Sr", "3a", 0, 0, 0], ["As", "6c", 0, 0, 0.4037], ["O", "6c", 0, 0, 0.324], ["O", "18h", 0.1615, 0.8385, 0.5695]], "relaxed_in": "r²SCAN", "starting_structure": "a calculated one, made by putting other elements into a structure from the Materials Project or the Crystallography Open Database and relaxing it with the learned potential PET-OMat"}, "ground_state": {"method": "r²SCAN", "program": "dft", "energy_above_hull_meV_per_atom": 9, "magnetic_order": "none"}, "notes_on_the_results": {"notes": ["The bands have a gap of 5.14 eV, against a gap of 5.15 eV without spin–orbit coupling.", "Within 0.3 eV of their bottom, the conduction bands have minima at Γ (one valley).", "A null Seebeck coefficient at one doping is where the Fermi level would lie over 0.5 eV beyond the gap, which wasn't calculated."]}, "run_times": {"this_property": ["r²SCAN+SOC single point with band energies, 3 runs (13 atoms, 4×4×4 k-mesh): from 10 s (bands at 22 k-points) to 20 s (bands at 64 k-points) on 16 vCPUs (AMD EPYC), summing to 45 s.", "BoltzTraP2, band interpolation and Boltzmann transport (13 atoms, 14 bands, 74 irreducible k-points): 5 s on 4 vCPUs (Intel Xeon).", "BoltzTraP2, band interpolation and search for valleys (13 atoms, 14 bands, 74 irreducible k-points): 2 s on 4 vCPUs (Intel Xeon).", "Together these used 12 vCPU-minutes."]}}